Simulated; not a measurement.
{"formula": "Fe5Ir", "space_group": "Cmmm", "property": "Bader charges", "method": {"name": "r²SCAN, with Bader's analysis of the density", "program": "our DFT code", "known_error": "In our tests on over 100 crystals, our DFT code's and VASP's mean charges of an element differed by 0.01 e in the median, and by about 0.3 e at most, in perchlorates, where our DFT code's match a calculation with all the electrons."}, "notes": ["A Bader charge is not an oxidation state: in a salt it's usually smaller, and in an alloy it also counts how the atoms share the space.", "Our own script averages the atoms' charges, and gives any maximum of the density on a bond between two like atoms of a non-metal or metalloid to those atoms.", "Electrons between the atoms, as in an electride, count as an atom's unless the density has a maximum there.", "The values leave out spin–orbit coupling.", "The remaining notes are on the crystal's structure and ground state.", "r²SCAN puts the magnetic metals Cr, Fe and Co too low in energy beside many of their compounds, so one that has been made can seem unstable, most of all where that element is among its competing phases.", "The magnetic orders were compared without spin–orbit coupling, which is strong on Ir, and can change which is lowest.", "r²SCAN can give a metal moments that are too large, or that the real one lacks, and can choose the wrong order."], "structure": {"cell": {"a": 4.121, "b": 8.767, "c": 4.106}, "sites": [["Fe", "2a", 0, 0, 0], ["Fe", "4i", 0, 0.3301, 0], ["Fe", "4j", 0, 0.168, 0.5], ["Ir", "2c", 0.5, 0, 0.5]], "relaxed_in": "r²SCAN", "starting_structure": "a calculated one from the Alexandria database"}, "values": {"mean_charges_e": {"Fe": 0.25, "Ir": -1.23}, "mean_basin_volumes_Å3": {"Fe": 11.1, "Ir": 18.6}}, "ground_state": {"method": "r²SCAN", "program": "our DFT code", "energy_above_hull_meV_per_atom": 2, "magnetic_order": "ferromagnetic"}, "run_times": {"this_property": ["Our DFT code, r²SCAN single point with Bader charges (6 atoms, 1,152 k-points, spin-polarised): 66 s on 4 vCPUs (AMD EPYC)."]}}